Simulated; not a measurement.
{"formula": "V12Au3Ge", "space_group": "Pmmm", "property": "orbital make-up of the electronic states", "method": {"name": "r²SCAN, with Löwdin's projections of the states", "program": "our DFT code", "known_error": "In our tests on 61 crystals, our DFT code and VASP agreed within 0.05 eV on a centre and 1 point on a share nine times in ten, but another choice of orbitals often changes a share by 10 to 60% of itself, and typically moves a centre by 0.1 eV, or by 0.3 for an early metal's d and 0.7 for a metal's p."}, "notes": ["Our DFT code projects the states on free atoms' orbitals, made orthogonal by Löwdin's method, and our own script averages over energy, so counts and shares are approximate.", "A shell's centre is the mean energy of the middle 80% of its filled states, over all its element's atoms, and its marks are the means around their 10% and 90% points. Its count includes its share of the bonds, so a formally empty shell has one too.", "Energies are from the Fermi level, and states are counted down to −12 eV, or −17 for V 3d, Ge 4s and Ge 4p. A shell may have gaps between its marks, so its centre is a mean and needn't be a level. Weight in a distant band can pull a mark far out, and the centre too.", "Densities of states are of both spins, and are converged to about 5%, except beside narrow peaks and in dips. Those at the Fermi level are averaged over about 0.1 eV, so beside a steep edge they take in its tail.", "The rest of the states lies in shells that aren't named, such as most elements' outer s, or in no orbital, as between the atoms. Most metals' empty p shells aren't projected on, so their neighbours' counts and shares take in part of that weight.", "These states are calculated without spin–orbit coupling, which would split Au 5d.", "The remaining notes are on the crystal's structure and ground state.", "r²SCAN can give a metal moments that are too large, or that the real one lacks, and can choose the wrong order."], "caution": "The crystal's structure or ground state is in some doubt; see the notes after the results.", "values": {"filled_shells": {"V 3d": {"electrons_per_atom": 4.0, "centre_eV": -1.52, "lower_mark_eV": -4.3, "upper_mark_eV": -0.3}, "Au 5d": {"electrons_per_atom": 9.4, "centre_eV": -5.96, "lower_mark_eV": -6.3, "upper_mark_eV": -4.6}, "Ge 4s": {"electrons_per_atom": 1.4, "centre_eV": -9.68, "lower_mark_eV": -10.2, "upper_mark_eV": -6.1}, "Ge 4p": {"electrons_per_atom": 3.3, "centre_eV": -3.71, "lower_mark_eV": -5.3, "upper_mark_eV": -1.7}}, "states_at_the_fermi_level_per_eV_per_atom": 0.89, "mean_states_per_eV_per_atom_in_ranges_from_the_fermi_level": {"−1.5 to 0 eV": 1.23, "−0.3 to 0 eV": 1.06, "0 to 0.3 eV": 0.89, "0 to 1.5 eV": 0.88}, "shares_at_the_fermi_level_percent": {"V 3d": 85, "Au 5d": 4, "Ge 4p": 1, "the rest": 10}, "states_at_the_fermi_level_per_eV_per_atom_of_its_element": {"V 3d": 1.01, "Au 5d": 0.17, "Ge 4s": 0.017, "Ge 4p": 0.13}}, "structure": {"cell": {"a": 4.862, "b": 4.852, "c": 9.715}, "sites": [["V", "2i", 0.2497, 0, 0], ["V", "2j", 0.2554, 0, 0.5], ["V", "2r", 0, 0.5, 0.1233], ["V", "2r", 0, 0.5, 0.3746], ["V", "4v", 0.5, 0.2517, 0.2554], ["Au", "1f", 0.5, 0.5, 0], ["Au", "2q", 0, 0, 0.25], ["Ge", "1h", 0.5, 0.5, 0.5]], "relaxed_in": "r²SCAN", "starting_structure": "a calculated one from the Alexandria database"}, "ground_state": {"method": "r²SCAN", "program": "our DFT code", "energy_above_hull_meV_per_atom": 5, "magnetic_order": "antiferromagnetic", "kind_of_order_is_decided_in_this_method": false}, "notes_on_the_results": {"notes": ["Within 1.5 eV of the Fermi level the density of states, per eV and atom and averaged over about 0.1 eV, is highest (1.91) at the lower end of that range. Within 1.5 eV of the Fermi level it is lowest (0.65) at +0.80 eV.", "The remaining notes are on the crystal's structure and ground state.", "The magnetic order is undecided, since the lowest states are too close to rank with confidence.", "In its magnetic order, a distortion strains the crystal by up to 0.2% and shifts atoms by up to 0.05 Å, which is averaged out in the structure that is given."]}, "run_times": {"this_property": ["Our DFT code, r²SCAN single point with density of states (16 atoms, 224 k-points, 1,372-point k-mesh for the density of states, spin-polarised): 23 min on 16 vCPUs (Intel Xeon)."]}}